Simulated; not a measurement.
{"formula": "In3GaO6", "space_group": "R-3", "property": "point defect", "of": {"defect": "Mn on Ga's site", "site": ["Ga", "3a", 0, 0, 0]}, "method": {"name": "r²SCAN supercell at one k-point, searched from several starting structures in PBEsol, relaxed in VASP, given its energies by single points in our DFT code, corrected for its size, and set against HSE06's band edges", "program": "VASP 6.6.1 for the supercells' structures, with our DFT code for their energies, our DFT code for the band edges and the permittivity, and pydefect 0.10.1 for the correction", "known_error": "Twenty-nine levels of Ti to Cu, nearly all in tetrahedral semiconductors, were 0.2 eV from measured ones on average, but both in gaps of over 3.5 eV were 0.8 too high; formation energies were 0.5 eV off for Schottky and Frenkel pairs, nearly all in halides, and a like calculation of neutral oxygen vacancies was 0.8 eV off. All those tests but the oxygen vacancies' had VASP's energies for the supercells, and not our DFT code's. The cells weren't relaxed again in our DFT code, which would usually change the energies only slightly."}, "notes": ["Where Mn has a partly filled d or f shell, its levels are less sure, since r²SCAN misplaces such a shell.", "The remaining notes are on the crystal's structure and ground state.", "The gap of an oxide of Zn, Cd, In or tetravalent Sn in r²SCAN is often half the real one."], "caution": "Some of these results are doubtful; see the notes after them.", "values": {"host_band_gap_eV": 3.0, "stable_charges": [1, 0], "further_charges_may_be_stable": true, "transition_levels": [{"charges": "+1/0", "above_valence_band_eV": null, "below_conduction_band_eV": null}], "formation_energy_with_fermi_level_at_valence_band_top_eV": {"+1": -2.66, "0": null}, "formation_energy_with_fermi_level_in_mid_gap_eV": -1.16, "growth_for_these_energies": {"favours_the_defect": "most", "chemical_potentials_from_elements_at_0_K_eV": {"Mn": -2.59, "Ga": -2.59}, "in_equilibrium_with": ["the phases into which the crystal would decompose, in its place", "solid In₂O₃ from the Materials Project", "solid MnInO₃ from the Materials Project"]}, "unpaired_electrons": {"+1": 3}}, "structure": {"cell": {"a": 8.94, "c": 10.578}, "sites": [["In", "18f", 0.0426, 0.2667, 0.2067], ["Ga", "3a", 0, 0, 0], ["Ga", "3b", 0, 0, 0.5], ["O", "18f", 0.0241, 0.2036, 0.4026], ["O", "18f", 0.0268, 0.185, 0.883]], "relaxed_in": "r²SCAN", "starting_structure": "a calculated one from the Alexandria database"}, "ground_state": {"method": "r²SCAN", "program": "our DFT code", "energy_above_hull_meV_per_atom": 20, "magnetic_order": "none"}, "notes_on_the_results": {"notes": ["Charges from +4 to 0 were calculated, in a supercell of 80 atoms whose images lie 10.6 Å apart. There, at one mean-value k-point, away from Γ, VASP relaxed 24 defect structures with PBEsol, and then, with r²SCAN, the best at each charge that the defect held. A relaxation stops, often at its first step in the second functional, once it is predicted to gain under 4 meV more in the first or 8 meV in the second, and that gain is counted. One that runs out of steps may have up to 50 meV left. The size correction (after Kumagai and Oba) uses a static permittivity of 10.4 to 11.8 by axis. Of two sites it is on the one that is lowest at a charge of +4, by 0.10 eV in PBEsol. Its other charges were started only there, and on another site its levels may differ.", "Aligned by the mean electrostatic potential, HSE06's valence-band top lies 0.74 eV below r²SCAN's, and its conduction-band bottom 0.22 eV above r²SCAN's, whose gap is 2.03 eV with the supercell's settings. Unless it is said below, a deep level stays put while those edges move, so its depth changes by that edge's shift.", "The formation energies and levels are from single points in our DFT code with r²SCAN, at the same k-point, on the structures that VASP relaxed: the perfect cell's and the defect's at charges of +4, +2, +1 and 0. The elements' energies are our DFT code's too, as the chemical potentials are. The structures, the spins, the orbitals that decide which states count and the band masses are VASP's. So are r²SCAN's own gap and band edges above.", "The level (+1/0) isn't given: a further electron may well be held like the one before it, but this method can't show how deeply. It isn't known whether the defect can turn negative.", "At a charge of +1, with three unpaired electrons and 95% of the atoms' spin on one Mn, it has 6 O at 1.91 Å, where Ga had 6 O at 1.98 Å.", "These energies put the crystal 20 meV per atom above its competing phases of other formulas, which is within the functional's error, so it is taken as level with them, which narrows the chemical potentials' range or fixes them.", "These further numbers aren't settled. By r²SCAN's own states, at +4, +2, +1 and 0, (+1/0) lies 0.44 eV inside the conduction band.", "These numbers aren't settled, and are only for information. With the Fermi level at the valence-band top, the formation energy came out at 0.31 eV or less at a charge of 0. A bound isn't a run's energy, but that of the next charge with a weakly bound carrier added.", "With the Fermi level at the valence-band top, the formation energy is −1.02 eV at a charge of +4 and −0.72 eV at +2. By these runs those charges are never stable, and in a larger cell the defect may not keep them.", "O₂ is taken as no richer than at 1000 K and 1 bar, and all else is at 0 K. With the Fermi level less than 2.66 eV above the valence-band top its energy is below zero, so it would form until it had pushed the Fermi level back.", "Only the nearest neighbours are listed, so longer bonds may be left out. HSE06 often makes so wide a gap too narrow, by a few tenths of an eV or, in the widest, by over 2 eV, so levels may lie further from one edge or both than is given, and one just inside the true gap may be missed. The edges' error also passes into the formation energies of charged states, and of those with a shallow or localised carrier."]}, "run_times": {"this_property": ["Our DFT code, r²SCAN single point, 6 runs: from 14 s (20 atoms, 54 k-points) to 83 s (80 atoms, 1 k-point, spin-polarised, charged cell) on 4 vCPUs (Intel Xeon), summing to 5.2 min.", "Our DFT code, HSE06 single point with band energies (20 atoms, 54 k-points, bands at 2 k-points): 84 s on 16 vCPUs (AMD EPYC).", "Our DFT code, r²SCAN single point with band energies (20 atoms, 81 k-points, bands at 4 k-points): 14 s on 4 vCPUs (AMD EPYC).", "Our DFT code, r²SCAN DFPT Γ-point phonons, permittivity and Born charges with their ground state (20 atoms, 54 k-points, further k-points of its own for the field's response): 79 s on 16 vCPUs (AMD EPYC).", "pydefect, finite-size charge corrections, 21 runs: 2 to 3 s each on 4 vCPUs (AMD EPYC), summing to 50 s.", "Its runs, timed or not, include those on the perfect crystal, and any on an element, but not those behind its hull of competing phases."]}}